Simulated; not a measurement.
{"formula": "BiAl2S4", "space_group": "P4/nnc", "property": "effective masses", "method": {"name": "r²SCAN without spin–orbit coupling or phonons, as the bare bands' conductivity masses, averaged over each edge's carriers at 300 K", "program": "The DFT code and BoltzTraP2 26.3.1", "known_error": "Without spin–orbit coupling, masses in compounds of Tl, Pb, Bi, Po or At can be far off, and in our tests on two lead chalcogenides were about four times the measured ones or more."}, "notes": ["A carrier's mass is the harmonic mean over directions.", "The distance to the next band is the least at one k-point, among the states within 0.1 eV of the edge.", "Spin–orbit coupling on its heavy atoms can change the masses markedly.", "Spin–orbit coupling splits a degenerate valence top, and can make the holes' density-of-states mass lighter.", "Coordinates of k are in the reciprocal axes of the conventional cell.", "The remaining notes are on the crystal's structure and ground state.", "Without spin–orbit coupling, the gap in r²SCAN of a compound of Pb, Bi or Po can be far wider than the real one, as it is in PbTe and Bi₂Te₃.", "With spin–orbit coupling a gap in r²SCAN is usually too narrow, so it needn't be nearer the real one than the gap without."], "caution": "Some of these results are doubtful; see the notes after them.", "structure": {"origin_choice": 2, "cell": {"a": 7.621, "c": 11.944}, "sites": [["Bi", "4e", 0.25, 0.25, 0.1188], ["Al", "4c", 0.25, 0.75, 0.75], ["Al", "4d", 0.25, 0.75, 0], ["S", "16k", 0.0895, 0.5944, 0.6251]], "relaxed_in": "r²SCAN", "starting_structure": "a calculated one from the Materials Project"}, "values": {"electron_mass_mₑ": 2.8, "electron_masses_by_direction_mₑ": {"in the ab plane": 3.3, "along c": 2.1}, "electron_density_of_states_mass_mₑ": 6.4, "effective_density_of_conduction_states_at_300_K_per_cm3": 4.1e+20, "conduction_bottom_at": "near k = (0.17, 0.17, 0.17)", "distance_to_the_next_conduction_band_eV": 0.0, "hole_mass_mₑ": 1.3, "hole_masses_by_direction_mₑ": {"in the ab plane": 2.0, "along c": 0.76}, "hole_density_of_states_mass_mₑ": 2.2, "effective_density_of_valence_states_at_300_K_per_cm3": 8.4e+19, "valence_top_at": "Z", "distance_to_the_next_valence_band_eV": 0.0}, "ground_state": {"method": "r²SCAN", "program": "dft", "energy_above_hull_meV_per_atom": 0, "magnetic_order": "none"}, "notes_on_the_results": {"notes": ["Two bands meet at the valence top.", "With spin–orbit coupling the conduction bottom is at Γ, so the electrons' masses may differ from these."]}, "run_times": {"this_property": ["r²SCAN single point with band energies, 6 runs (28 atoms, 18 k-points): from 8 s (bands at 16 k-points) to 67 s (bands at 320 k-points) on 16 vCPUs (AMD EPYC), summing to 3.4 min.", "r²SCAN single point with band energies (28 atoms, 18 k-points, bands at 1 k-point): 13 s on 4 vCPUs (AMD EPYC).", "BoltzTraP2, band interpolation and Boltzmann transport (28 atoms, 11 bands, 418 irreducible k-points): 6 s on 4 vCPUs (AMD EPYC).", "Together these used 56 vCPU-minutes."]}}